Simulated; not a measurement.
{"material": "amorphous Ta₇₅Ti₁₅Ba₁₀ oxide", "nominal_atomic_percent": {"Ba": 3.05, "O": 69.47, "Ta": 22.9, "Ti": 4.58}, "how_its_cells_were_made": "The learned potential PET-MAD-S 1.6 cooled 6 melts of about 99 atoms (starting temperature 3800 to 4400 K) at 83 to 97 K/ps, with its pressure corrected to DFT's, to 45% of their starting temperature, and then to 300 K in a few ps. VASP, in r²SCAN+rVV10 without spin, then relaxed each glass's atoms and volume at 0 K. Springs kept the hot anions from pairing. So fast a quench leaves more disorder than a real glass has, and the composition may really crystallise or unmix.", "cell": "Number 4 of 6. One cell's values scatter about the glass's.", "atoms_in_the_cell": {"Ba": 3, "O": 71, "Ta": 24, "Ti": 4}, "structure": {"method": "A learned potential's quench, last relaxed in r²SCAN+rVV10 by our DFT code.", "cubic_cell_side_angstrom": 11.272, "positions_angstrom": {"Ba": [[11.25, 8.29, 3.49], [6.47, 5.94, 7.65], [8.99, 10.43, 8.01]], "O": [[2.57, 10.22, 8.3], [6.85, 1.01, 0.61], [1.9, 8.72, 5.83], [9.3, 1.33, 6.15], [7.16, 0.41, 9.5], [3.71, 7.79, 7.73], [9.8, 3.54, 4.68], [2.14, 10.69, 11.02], [5.23, 11.26, 4.72], [4.06, 4.68, 2.92], [2.48, 5.82, 6.34], [1.86, 8.02, 9.76], [8.92, 2.01, 0.82], [2.47, 5.8, 0.62], [4.71, 4.11, 8.53], [0.23, 0.65, 7.46], [1.15, 10.27, 2.01], [6.74, 10.88, 2.62], [0.23, 3.74, 2.3], [1.88, 1.76, 9.33], [3.02, 1.15, 3.1], [6.93, 8.25, 3.98], [6.83, 3.37, 10.23], [9.2, 10.6, 0.5], [7.47, 6.91, 0.34], [11.03, 0.34, 9.95], [4.52, 11.02, 0.97], [11.25, 5.7, 5.63], [6.72, 1.89, 6.65], [7.05, 5.77, 2.86], [0.09, 9.21, 8.16], [2.24, 7.99, 2.01], [5.31, 7.64, 9.57], [9.92, 5.83, 3.24], [8.19, 10.41, 5.34], [7.65, 8.27, 6.92], [11.05, 8.97, 11.26], [5.36, 2.19, 2.73], [3.95, 8.53, 0.08], [9.53, 10.42, 3.01], [0.21, 3.52, 7.66], [8.68, 1.41, 3.5], [10.91, 10.14, 5.59], [9.24, 8.2, 9.78], [5.22, 5.35, 11.08], [0.01, 1.27, 1.2], [0.11, 6.18, 10.7], [1.42, 3.38, 4.81], [9.25, 4.56, 0.9], [4.93, 7.1, 1.97], [9.36, 7.81, 1.64], [1.99, 5.26, 8.88], [4.62, 10.39, 9.57], [6.84, 9.35, 0.01], [2.27, 0.27, 5.83], [8.27, 4.21, 6.97], [9.42, 2.18, 9.29], [4.23, 2.47, 5.27], [1.37, 5.84, 3.34], [5.2, 7.89, 5.67], [3.01, 3.65, 10.82], [11.06, 6.57, 8.09], [4.65, 1.57, 10.27], [0.24, 3.41, 10.57], [5.52, 5.38, 5.02], [3.65, 7.1, 4.05], [5.89, 10.47, 7.0], [6.98, 3.38, 4.42], [3.97, 1.22, 7.76], [3.85, 9.92, 3.02], [0.22, 0.99, 4.09]], "Ta": [[6.77, 9.25, 5.72], [2.89, 6.18, 2.37], [10.59, 3.02, 0.9], [5.61, 7.13, 0.1], [0.84, 5.28, 7.31], [4.78, 3.59, 10.2], [5.68, 6.86, 3.82], [11.21, 7.72, 9.71], [3.25, 7.45, 5.93], [5.15, 3.57, 4.06], [3.54, 8.73, 9.36], [8.64, 6.02, 1.88], [2.89, 9.66, 1.44], [7.91, 1.93, 10.42], [8.29, 2.93, 5.73], [5.22, 0.9, 6.42], [0.23, 10.83, 0.33], [9.77, 0.18, 4.61], [1.09, 10.22, 6.93], [5.92, 10.93, 10.88], [1.94, 1.54, 4.52], [4.97, 0.31, 2.86], [11.26, 4.54, 4.12], [0.09, 1.93, 8.8]], "Ti": [[8.33, 0.34, 2.06], [8.8, 8.78, 0.18], [1.61, 4.85, 10.56], [3.3, 0.64, 9.32]]}}, "density": {"method": "The volume that VASP's r²SCAN+rVV10 gave after the learned potential's quench.", "known_error": "It was 4% from the measured density (root mean square) in 45 oxide glasses and dense films.", "g_per_cm3": 7.05}, "thermal_conductivity": {"method": "Calculated by the harmonic theory of Allen and Feldman, in r²SCAN+rVV10 without spin, by our plane-wave PAW DFT code. That relaxed the cell's atoms again at its volume, to 0.003 eV/Å, and found its force constants by perturbation theory, at 500 eV and Γ. They were interpolated to 4×4×4 wavevectors, with the long-ranged forces of the Born charges. A mode's diffusivity sums its couplings to the others by the heat flux, and we gave that sum's delta function a Gaussian's standard deviation of 1.1 meV, which is four spacings of the lower half of the modes. The modes have Bose–Einstein statistics, and the structure is frozen at every temperature. Anharmonicity, the long free paths of sound waves, any electrons' heat and a film's interfaces are left out.", "known_error": "It usually reads low, and it failed its check on films. For about 55 bulk oxide glasses at room temperature, it gave a median 0.8 of the measured value, and 0.65 to 1.1 for eight in ten. About a quarter of those were measured as diffusivities, which we multiplied by our own heat capacities. For 19 oxide and nitride films the median was 0.8 too, but that range was 0.5 to 1.6, and it predicted the changes between one laboratory's films no better than assuming none. In–Zn and In–Ga–Zn oxides read 0.45 to 0.75, and no oxide of Hf or Zr could be checked. Other temperatures are nearly unchecked, and the cold values can be much lower still, as Si₃N₄'s was at 100 K.", "at_300_k_w_per_m_k": 0.665, "along_x_y_and_z_at_300_k_w_per_m_k": [0.711, 0.693, 0.591], "by_temperature_w_per_m_k": {"100 K": 0.356, "150 K": 0.476, "200 K": 0.56, "250 K": 0.62, "300 K": 0.665, "400 K": 0.723, "500 K": 0.757, "600 K": 0.778}}, "dielectric_response": {"method": "Perturbation theory in r²SCAN+rVV10 by our DFT code, on a shifted 2×2×2 mesh, with the ions' part from the harmonic modes at Γ. One soft mode can dominate that part in a cell.", "known_error": "These weren't themselves checked against measurements. In 356 oxide cells both constants were a median 2% above those of a method in VASP, whose static constant erred by about 25% against measured oxides. That one was 1.6 to 1.8 times too high for five of nine films with much La or Zr, and only 0.4 to 0.6 of the four highest measured constants, those of Nb₂O₅, SrTa₂O₆, LaLuO₃ and a bismuth borate.", "electronic_dielectric_constant": 4.29, "static_dielectric_constant": 20.5, "mean_born_charges_e": {"Ba": 2.88, "O": -2.5, "Ta": 6.19, "Ti": 4.98}}, "run_times": ["r²SCAN+rVV10 relaxation, perturbation theory with a field and Allen–Feldman sums in our DFT code (102 atoms): 741 s on 16 vCPUs (AMD EPYC)."]}